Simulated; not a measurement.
{"formula": "Nb5Mo", "space_group": "Cmmm", "property": "relaxed structure and formation energy", "method": {"name": "r²SCAN", "program": "dft", "known_error": "On alloys and other crystals with few anions or none in our tests, it missed measured formation enthalpies by 0.05 eV per atom and volumes by 1.5% on average. Its competing phases and elements may have used one too. Put on one zero, their energies agreed within 0.13 meV per atom in nine of ten, but about one magnetic run in fifty ended in another state."}, "notes": ["A learned potential took the relaxation's first steps, and DFT finished it. No distortion of lower symmetry was looked for, except any that an order of spins or orbitals brings, so the crystal may be unstable against one.", "The hull is built from a list of measured and predicted phases of these elements, in the same method. Most of those were relaxed by a learned potential and then loosely by DFT, which in a few left the potential's cell as it was.", "In our tests the cohesive energies of 22 transition metals missed by 0.4 eV per atom on average, and a compound carries its elements' errors in proportion.", "The states at the Fermi level are averaged over about 0.1 eV.", "A label such as Nb1 counts that element's sites, in the structure's order.", "The formation energy is relative to bcc Nb and bcc Mo."], "values": {"formation_energy_eV_per_atom": -0.037, "energy_above_hull_meV_per_atom": 13, "cohesive_energy_eV_per_atom": 6.34, "band_gap_eV": 0.0, "states_at_fermi_level_per_eV_per_atom": 1.2, "unenhanced_sommerfeld_coefficient_mJ_per_K2_per_mol_of_atoms": 2.83, "density_g_per_cm3": 8.84, "volume_Å3_per_atom": 17.55, "magnetic_order": "none", "dimensions_of_bonding": 3, "is_polar": false, "nearest_neighbours_Å": {"Nb–Mo": 2.79, "Nb–Nb": 2.82}, "neighbours": {"Nb1": "4 Mo at 2.82 Å and 10 Nb (4 at 2.86, 4 at 3.23 and 2 at 3.27 Å)", "Nb2": "2 Mo at 2.79 Å and 12 Nb at 2.82 to 3.38 Å", "Nb3": "12 Nb (8 at 2.82 to 2.90 and 4 at 3.26 to 3.27 Å) and 2 Mo at 3.29 Å", "Mo": "12 Nb (4 at 2.79, 4 at 2.82 and 4 at 3.29 Å) and 2 Mo at 3.27 Å"}, "lowest_mixture_of_other_formulas": [{"formula": "Nb2Mo", "space_group": "I4/mmm", "share_of_atoms": 0.5, "formation_energy_eV_per_atom": -0.1, "structure_is_from": "Alexandria"}, {"formula": "Nb", "share_of_atoms": 0.5}], "energy_above_that_mixture_meV_per_atom": 13}, "structure": {"cell": {"a": 4.602, "b": 14.012, "c": 3.266}, "sites": [["Nb", "2a", 0, 0, 0], ["Nb", "4i", 0, 0.3384, 0], ["Nb", "4j", 0, 0.1678, 0.5], ["Mo", "2c", 0.5, 0, 0.5]], "relaxed_in": "r²SCAN", "before_relaxation": {"source": "a calculated one from the Alexandria database", "space_group": "Cmmm", "cell": {"a": 4.721, "b": 13.753, "c": 3.285}, "sites": [["Nb", "2a", 0, 0, 0], ["Nb", "4i", 0, 0.3379, 0], ["Nb", "4j", 0, 0.167, 0.5], ["Mo", "2c", 0.5, 0, 0.5]]}}, "notes_on_the_results": {"notes": ["Another structure of this formula, one from Alexandria in space group P4/mmm, lies 6 meV per atom below the crystal. That structure has a formation energy of −0.043 eV per atom and 17.5 Å³ per atom, and is listed with 6 atoms in its primitive cell. On its own mesh of k-points, that structure's gap is zero in r²SCAN.", "No lower state came from starting with parallel or opposed spins."]}, "run_times": {"relaxation_and_ground_state": ["The learned potential PET-MAD, first guess at the structure, which DFT may not use (6 atoms): 17 s on 4 vCPUs (AMD EPYC).", "r²SCAN single point, 17 runs (6 atoms): from 7 s (320 k-points, light settings) to 19 s (320 k-points, spin-polarised, light settings) on 4 vCPUs (AMD EPYC), summing to 3.7 min.", "r²SCAN relaxation (6 atoms, 360 k-points, 7 steps): 19 s on 4 vCPUs (AMD EPYC).", "r²SCAN single point with band energies (6 atoms, 384 k-points, bands at 318 k-points): 7 s on 16 vCPUs (AMD EPYC).", "Together these used 19 vCPU-minutes."]}}